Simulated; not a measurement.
{"formula": "SrLa2Ag2", "space_group": "Cmcm", "property": "plasma frequency and Fermi velocity", "method": {"name": "r²SCAN", "program": "The DFT code and BoltzTraP2 26.3.1", "known_error": "In our tests on 28 metals, its plasma frequencies missed the measured ones by 13% in the median and were mostly too high, most of all in the magnets Fe and FeSn, at 1.7 and 2.6 times the measured."}, "notes": ["BoltzTraP2 interpolated the bands from 930 irreducible k-points. The sums over the Fermi surface are at 300 K, without spin–orbit coupling. The plasma frequency is Drude's, unscreened. All electrons are taken to have one mean free path λ, which isn't calculated. Correlations that make electrons heavier are left out."], "values": {"plasma_frequency_eV": 2.75, "rms_fermi_velocity_1e5_m_per_s": 2.99, "resistivity_times_mean_free_path_1e-16_ohm_m2": 21.2, "lowest_plasma_frequency_eV": 1.97, "highest_plasma_frequency_eV": 3.23, "resistivity_times_mean_free_path_along_best_axis_1e-16_ohm_m2": 16.9, "resistivity_times_mean_free_path_along_worst_axis_1e-16_ohm_m2": 35.6}, "structure": {"cell": {"a": 3.774, "b": 29.201, "c": 5.561}, "sites": [["Sr", "4c", 0, 0.1397, 0.25], ["La", "4c", 0, 0.7689, 0.25], ["La", "4c", 0, 0.9509, 0.25], ["Ag", "4c", 0, 0.3583, 0.25], ["Ag", "4c", 0, 0.5385, 0.25]], "relaxed_in": "r²SCAN", "starting_structure": "a calculated one from the Alexandria database"}, "ground_state": {"method": "r²SCAN", "program": "dft", "energy_above_hull_meV_per_atom": 45, "magnetic_order": "none"}, "notes_on_the_results": {"notes": ["The plasma frequency is 3.23 eV along a, 2.89 along c and 1.97 along b, with a root mean square of 2.75. On their own k-mesh, these sums have 0.99 states per eV and atom at the Fermi level.", "The resistivity times λ is 16.9 × 10⁻¹⁶ Ω m² along a, 18.6 along c and 35.6 along b, with a harmonic mean of 21.2."]}, "run_times": {"this_property": ["r²SCAN single point with band energies, 7 runs (10 atoms, 288 k-points): from 17 s (bands at 68 k-points) to 55 s (bands at 930 k-points) on 16 vCPUs (AMD EPYC), summing to 3.3 min.", "BoltzTraP2, band interpolation and Boltzmann transport, 4 runs (10 atoms, 9 bands): from 3 s (68 irreducible k-points) to 11 s (930 irreducible k-points) on 4 vCPUs (AMD EPYC), summing to 20 s.", "Together these used 55 vCPU-minutes."]}}